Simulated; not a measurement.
{"formula": "CeEuAgTe3", "space_group": "Cmcm", "property": "refractive index and optical absorption", "method": {"name": "r²SCAN+rVV10 by independent particles, moved to HSE06's gap, without excitons, local fields, phonons or spin–orbit coupling", "program": "dft", "known_error": "In our test on PbTe, whose gap spin–orbit coupling nearly closes, this method falsely made it a solar cell of 28% efficiency."}, "notes": ["Spin–orbit coupling, which is left out, splits a partly filled f shell, and may change the gap and this spectrum markedly.", "The onsets share the error of HSE06's gap. In our tests on three rock-salt chalcogenides of divalent europium, HSE06's gap was 1 to 1.5 eV narrower than the measured one, and we have no test on its other compounds.", "Coordinates of k are in the reciprocal axes of the conventional cell.", "The remaining notes are on the crystal's structure and ground state.", "r²SCAN leaves the 4f electron of trivalent Ce at the Fermi level, which can make an insulator a metal. A partly filled 4f shell has several states in r²SCAN, and a calculation can end in one that is up to 0.1 eV per atom above the lowest. r²SCAN can make the volume of a compound of divalent Eu 5% too small.", "r²SCAN puts europium's filled 4f states too high, so the real gap may be much wider than r²SCAN's.", "The ground state's two gaps alone don't show whether spin–orbit coupling has inverted the bands.", "With spin–orbit coupling a gap in r²SCAN+rVV10 is usually too narrow, unless the bands are inverted, so it needn't be nearer the real one than the gap without.", "r²SCAN+rVV10 can choose the wrong magnetic order, or give one to a crystal that really has none."], "caution": "Some of these results are doubtful; see the notes after them.", "values": {"refractive_index_at_long_wavelengths": 2.83, "electronic_permittivity": 7.99, "refractive_index_at_589_nm": 2.77, "refractive_index_at_589_nm_by_polarisation": {"along a": 2.79, "along b": 2.75, "along c": 2.78}, "birefringence_at_long_wavelengths": 0.075, "birefringence_at_589_nm": 0.031, "abbe_number": null, "onset_of_direct_absorption_at_1_per_μm_eV": 1.53, "onset_above_band_gap_eV": 0.18, "onset_of_direct_absorption_at_10_per_μm_eV": 1.78, "direct_absorption_at_589_nm_per_μm": 4.6, "efficiency_of_an_ideal_solar_cell_0.5_μm_thick_by_direct_absorption_percent": 26.9}, "structure": {"cell": {"a": 4.45, "b": 14.597, "c": 11.62}, "sites": [["Ag", "4c", 0, 0.4752, 0.25], ["Ce", "4a", 0, 0, 0], ["Eu", "4c", 0, 0.7594, 0.25], ["Te", "4c", 0, 0.0937, 0.25], ["Te", "8f", 0, 0.3521, 0.0664]], "relaxed_in": "r²SCAN+rVV10", "starting_structure": "a calculated one from the Open Quantum Materials Database"}, "ground_state": {"method": "r²SCAN+rVV10", "program": "dft", "energy_above_hull_meV_per_atom": 10, "magnetic_order": "ferromagnetic", "kind_of_order_is_decided_in_this_method": false}, "notes_on_the_results": {"notes": ["Spin–orbit coupling takes much of r²SCAN+rVV10's gap, so this spectrum, which lacks it, may be far from the real one.", "Every transition is moved up by 1.16 eV, which makes the least direct gap 1.52 eV, as in HSE06. The band gap in HSE06 is 1.35 eV, and without phonons nothing is absorbed between the two.", "The transition across r²SCAN+rVV10's least direct gap, at a point near k = (0, 0.78, 0), is weak: its Kane energy 2|p|²/m is 0.14 eV, as a mean over polarisations (0.15 along a, 0.19 along b and 0.09 along c). That is summed over the 12 transitions within about 0.03 eV of the lowest. The first transition at that point whose mean Kane energy is 1 eV or more lies 1.76 eV higher.", "The polarisations' onsets lie close together: their spread, from where one reaches 1 per μm to where all do, is 0.04 eV.", "Up to 9 eV, the mean ε₂, smoothed by 0.1 eV, has peaks of 3.4 at 1.8 eV and 12 at 4.5 eV.", "Light of 589 nm lies above the direct gap, so the index there is the real part of a complex one, which we haven't tested and which can change fast with the wavelength. The mean index rises by 0.2286 from 656 to 486 nm, for an Abbe number of 7.8, which doesn't count, since the crystal absorbs at or near those wavelengths.", "Sunlight (AM1.5G) offers 34.7 mA/cm² above the band gap of 1.35 eV, of which a film 500 nm thick on a mirror, with no reflection at its front, absorbs 27.9 by direct transitions. With only the radiative loss of a perfect absorber with that gap, a film's efficiency would be 26.9%. That is as uncertain as the absorption near the edge.", "The shift exceeds the gap that it corrects, so the strength of the absorption near the edge is uncertain. Where that absorption is strong, the index is uncertain too, even at long wavelengths. In a magnet one shift for all transitions is crude, and those within an ion's own shell, which colour many such crystals, are missing. If p, d or f levels of Te form a band edge, spin–orbit coupling mixes them, which can brighten a weak or forbidden transition, though not one that parity forbids. r²SCAN+rVV10 misplaces the f levels of Ce and Eu, so the transitions from or to them are unreliable.", "The remaining notes are on the crystal's structure and ground state.", "The magnetic order is undecided, since the states that were compared may fill their orbitals differently."]}, "run_times": {"this_property": ["HSE06 single point with band energies (12 atoms, 24 k-points, bands at 7 k-points, spin-polarised): 40 min on 16 vCPUs (Intel Xeon).", "r²SCAN+rVV10 single point with independent-particle optics, 2 runs (12 atoms, 120 k-points, spin-polarised): 1.9 min (1 k-point for the optics, 65 empty bands) and 18 min (114 empty bands, k·p interpolation between the k-points) on 16 vCPUs (Intel Xeon).", "Together these used 16 vCPU-hours."]}}